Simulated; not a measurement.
{"formula": "FeGa3", "space_group": "P4_2/mnm", "property": "the paramagnet's gap, local moments and mass enhancement, from its d electrons' repulsion", "method": {"name": "DFT+DMFT, starting from the crystal as relaxed in r²SCAN", "program": "w2dynamics 1.1.5; Quantum ESPRESSO 7.5; TRIQS 4.0.2", "settings": {"double_counting": "fixed", "bands": "pbesol", "kelvin": 600, "anion_u": true}, "run_in": "PBEsol+DMFT at 600 K with a fixed double counting", "by_quantity": ["band gap: PBEsol+DMFT at 600 K with a fixed double counting, paramagnetic"], "in_general": "Dynamical mean-field theory solves open d shells' density–density repulsion by quantum Monte Carlo, without magnetic order, spin–orbit coupling or correlations between atoms. It starts from DFT, with a fixed U lowering anions' p levels. U is from linear response (±0.5 eV), and J 70% of the atom's. Gaps are mostly within 1 eV of measurement (Fe₂O₃'s is nearly doubled), γ within about threefold. Some Mott insulators stay metallic. This calculation starts from PBEsol's bands. In our tests its gaps on r²SCAN's and PBEsol's bands differed by up to about 0.8 eV, either way. On r²SCAN's its γ was lower in 9 of 10 metals, typically by 15%, and so further below measurement in 8. On r²SCAN's bands over a third of the high-spin oxides of Mn, Fe and Co didn't settle, and so got no values. On PBEsol's, the fluoride MnF₂'s gap is 2 to 4 eV too narrow. Quantum ESPRESSO gives the bands and U. TRIQS gives the orbitals and lattice sums, and w2dynamics the Monte Carlo, which TRIQS repeats. Our own scripts run the loop, fit the self-energy, and derive gaps, masses and γ.", "caveats": ["A broad band may give none, though it holds many states. The gap is found from a self-energy that is continued from imaginary frequencies, so gaps that differ by under about 0.4 eV may differ only by noise.", "Hund's coupling, the double counting and the use of a U on anions were chosen here to suit measured gaps, masses and heat capacities, perhaps including this crystal's."]}, "values": {"paramagnet's_state_by_DMFT_(insulator_semimetal_bad_metal_damped_metal_or_Fermi_liquid)": "insulator", "paramagnet's_gap_by_DMFT_in_eV": 0.4, "magnetic_ions'_share_of_the_states_at_the_poorer_edge_of_the_gap_by_DMFT_taken_as_0_if_there_is_no_gap_or_a_wide_band_sets_it_in_%": 0, "mass_enhancement_by_DMFT": null, "electronic_heat_capacity_coefficient_γ_by_DMFT_per_formula_unit_in_mJ/(mol_K²)": null, "paramagnet's_largest_lasting_local_moment_along_one_axis_by_DMFT_in_μB": 0, "largest_instantaneous_local_moment_along_one_axis_by_DMFT_in_μB": 1.68}, "structure": {"cell": {"a": 6.185, "c": 6.495}, "sites": [["Fe", "4f", 0.157, 0.157, 0], ["Ga", "4c", 0, 0.5, 0], ["Ga", "8j", 0.3447, 0.3447, 0.2637]], "relaxed_in": "r²SCAN", "starting_structure": "a measured one from the Crystallography Open Database"}, "notes_on_the_results": {"notes": ["DFT+DMFT of the paramagnet at 600 K, by w2dynamics and TRIQS on Quantum ESPRESSO's PBEsol bands without spin. The d shells have U from linear response and J at 70% of the free atom's: 7.2 and 0.82 eV for Fe. The double counting is fixed at the bands' own d counts, which holds the shells near those, in place of the density's feedback.", "The paramagnet is an insulator, with a gap of 0.4 eV, where the bands have a gap of 0.5 eV. In their nearest 0.5 eV, the main bodies of states are 72% Fe d on the filled side and 59% Fe d on the empty one.", "Fe's d shell holds 7.23 electrons with its share of the bonds (7.21 in the bands), and that number fluctuates by ±0.82. Electrons in each orbital (x lies along a, and z at right angles to a and b): mixed 1.33; mixed 1.50; mixed 1.49; dx²−y² 1.58; mixed 1.34.", "Fe's moment is 1.68 μB at any instant, as a root mean square along one axis, and 0.00 μB of that lasts rather than being screened. Its d states peak at about −0.9 eV from the middle of the gap. Peaks that lie over 1 eV away are rough, and may merge. A broad band may give none, though it holds many states. The gap is found from a self-energy that is continued from imaginary frequencies, so gaps that differ by under about 0.4 eV may differ only by noise."]}, "run_times": {"this_calculation": ["Quantum ESPRESSO, DFPT@PBEsol linear-response Hubbard U with its ground state (16 atoms, 1 perturbed atom, coarse k- and q-meshes): 3.5 min on 16 vCPUs (AMD EPYC)."]}}